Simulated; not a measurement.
{"formula": "Ag2CuVTe4", "space_group": "P-42m", "property": "band gap", "method": {"name": "HSE06, without phonons or spin–orbit coupling, but for the values that name the coupling", "program": "dft", "known_error": "In our tests on nine compounds of Cu with an early transition metal, HSE06 was usually too wide, by 0.3 eV on average, and in two such oxides of Ag it was within 0.25."}, "notes": ["The change that spin–orbit coupling makes to the gap is from HSE06 made self-consistent with it."], "values": {"band_gap_eV": 1.09, "gap_type": "indirect", "valence_top_at": "A", "conduction_bottom_at": "R", "least_direct_gap_eV": 1.23, "least_direct_gap_at": "M", "band_gap_with_spin_orbit_eV": 1.03, "least_direct_gap_with_spin_orbit_eV": 1.23}, "structure": {"cell": {"a": 6.275, "c": 5.911}, "sites": [["Ag", "2e", 0.5, 0, 0], ["Cu", "1b", 0.5, 0.5, 0.5], ["V", "1d", 0.5, 0.5, 0], ["Te", "4n", 0.2643, 0.2643, 0.2625]], "relaxed_in": "r²SCAN+rVV10", "starting_structure": "a calculated one, made by putting other elements into a structure from the Materials Project or the Crystallography Open Database and relaxing it with the learned potential PET-OMat"}, "ground_state": {"method": "r²SCAN+rVV10", "program": "dft", "energy_above_hull_meV_per_atom": 63, "band_gap_eV": 0.61, "band_gap_with_spin_orbit_eV": 0.56, "magnetic_order": "none"}, "notes_on_the_results": {"notes": ["The remaining notes are on the crystal's structure and ground state.", "The crystal's relaxation began in space group Cmm2 with 8 atoms in the primitive cell, and ended within 0.03 Å of the higher symmetry of space group P-42m."]}, "run_times": {"this_property": ["HSE06 single point with band energies, 2 runs (8 atoms): 24 s (3×3×3 k-mesh, bands at 4 k-points) and 45 s (90 k-points, bands at 7 k-points) on 16 vCPUs (AMD EPYC).", "HSE06 single point (8 atoms, 90 k-points): 2.8 min on 16 vCPUs (AMD EPYC).", "HSE06+SOC single point with band energies (8 atoms, 3×3×3 k-mesh, bands at 4 k-points): 1.9 min on 16 vCPUs (AMD EPYC).", "Together these used 94 vCPU-minutes."]}}